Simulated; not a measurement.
{"property": "adsorption energy", "adsorbate": "HBr", "adsorbate_name": "hydrogen bromide", "adsorbate_formula": "HBr", "surface": "amorphous SiO₂ with 4.1 OH per nm²", "series": ["Adsorption of the hydrides of Ge, As, Se and Br on amorphous SiO₂ with 4.1 OH per nm², changing the element", "Adsorption of the hydrogen halides on amorphous SiO₂ with 4.1 OH per nm², changing the halogen", "Adsorption of HBr on hydroxylated amorphous oxides, changing the oxide", "Adsorption of HBr on hydroxylated SiO₂, changing its form and face", "Adsorption of HBr on the metals, nitrides and oxides that meet in selective deposition, changing the surface", "Adsorption of HBr on amorphous SiO₂, changing how the surface is ended"], "definition": "The energy of the slab with one adsorbate, less those of the relaxed clean slab and the free adsorbate, so that a negative one means binding. It has no zero-point, thermal or spin–orbit term.", "method": "Plane-wave PAW DFT, with a dipole correction and Gaussian smearing of 0.01 eV, extrapolated to none. r²SCAN+rVV10 relaxed the slabs at a cutoff of 570 eV with the Γ point. rev-vdW-DF2, RPBE-D3, HSE06-D3 and ωB97M-V are self-consistent single points on those structures, at 510 eV (570 for ωB97M-V). D3 is the dftd3 library's, with zero damping for RPBE and Becke–Johnson damping for HSE06. The free adsorbate is in a box, at Γ. The DFT code's cutoffs are the middle of a smooth edge, and its single points have its search for lower electronic states. The slab's runs have no spin, and that with the adsorbate was tested for a magnetic state.", "slab": "The slab was cut from a glass that the learned potential PET-MAD-S 1.6 quenched from the melt, and that r²SCAN+rVV10 relaxed to zero stress. Its lower part is held, and the cut bonds there are capped with H or OH. That potential chose which silanols to condense, and annealed the top, and r²SCAN+rVV10 then chose among several forms. Its cell has 60 O, 29 Si and 12 H, and one adsorbate on one side, which is 0.69 per nm².", "search": "The learned potential PET-MAD with D3 proposed poses from 80 starts and 24 further moves. DFT took a few steps in 10 trials, and went on to relax 4. The search was for the whole molecule, and didn't look for its reactions, whose products may lie much lower. Starts were put in contact, so a barrier may lie between the gas and a structure here.", "known_errors": "Against 14 measured energies of small molecules on hydroxylated silica, r²SCAN+rVV10 failed our check. It missed them by 0.51 eV on average (95% of their mean), mostly binding too strongly, and changes between like cases by 0.30 eV (326%). The other methods' errors in the energies were 83% in rev-vdW-DF2, 78% in RPBE-D3, 101% in HSE06-D3 and 93% in ωB97M-V. All but one of those cases set a powder against the best site of a small patch of glass, which has deep hollows and strained Si. They leave out additions across a Si–O bond, by a rule made after the first results. On quartz, the one crystal, r²SCAN+rVV10's error was 5%. None of those adsorbates had Br. In 76 adsorptions of molecules on silicon and, less often, its oxide and nitride, mostly weak ones, the mean differences from our values corrected to CCSD(T) were 8% (0.05 eV) for r²SCAN+rVV10, 10% for rev-vdW-DF2, 12% for ωB97M-V, 15% for RPBE-D3 and 17% for HSE06-D3. In 70 random cases, two searches that were at least as thorough as this one differed by over 0.05 eV in five (by up to 1.2 eV, or about 50%), and in a sixth only one of them found a minimum with the molecule whole. So a lower structure is missed in a few per cent or more. In 25 cases, 1.3 to 2 times the area moved the energy by 0.02 eV on average (1%), and 0.19 at most. In 27 cases on nine crystalline faces, a slab half as thick again moved it by 0.01 eV on average (1%) and 0.08 at most, but on rutile TiO₂(110) the thickness moved it by up to 0.3 eV (12%). ", "notes": ["This is one patch of 1.5 nm² of one glass, whose sites differ from each other and from other patches'. It has strained small rings, and hollows about 5 Å deep.", "The energies here count from a higher, metastable form."], "adsorption_energy_eV": {"r²SCAN+rVV10": -0.49, "rev-vdW-DF2": -0.44, "RPBE-D3": -0.42, "HSE06-D3": -0.48, "ωB97M-V": -0.35}, "agreement": "The 5 functionals agree on the sign. They span 0.14 eV, or 29% of r²SCAN+rVV10's value.", "in_r²SCAN+rVV10": {"geometry": {"about": "A bond here is a distance within 0.4 Å of the sum of two covalent radii, or 0.3 Å with H.", "binding": "No atom of it is within bonding distance of the surface. It donates 1 hydrogen bond and accepts 1 hydrogen bond.", "hydrogen_bonds_ang": [{"adsorbate Br–H···O": 1.6}, {"surface O–H···Br": 2.4}], "height_of_its_lowest_Br_over_the_outermost_O_ang": 1.94, "its_most_changed_bonds_free_and_adsorbed_ang": {"Br–H": [[1.418, 1.494]]}, "largest_move_in_the_slab_but_for_H_ang": {"O": 0.22}, "shortest_distance_to_its_periodic_images_ang": 10.88}, "parts_of_the_energy_eV": {"straining_the_slab": 0.09, "straining_the_adsorbate": 0.06, "joining_the_two_in_those_shapes": -0.64}, "rVV10's_term_within_the_whole_eV": -0.1, "bader_charges_e": {"net_on_the_adsorbate's_atoms": -0.03, "at_its_closest_bonds_before_and_after": {"adsorbate H": [0.13, 0.32], "surface O (which had bonds to 1 H and 1 Si)": [-1.49, -1.46], "surface H (which had bonds to 1 O)": [0.61, 0.62], "adsorbate Br": [-0.13, -0.35]}}, "dipole_of_the_free_adsorbate_debye": 0.83, "shift_of_the_vacuum_level_on_adsorption_eV": 0.26, "vibrations": {"about": "Harmonic and unscaled. The slab is fixed. Modes against the surface are rough, and those under 100 cm⁻¹ aren't listed.", "free_per_cm": [2640], "adsorbed_per_cm": [1809, 761, 661], "change_of_zero_point_energy_on_adsorption_eV": 0.05}, "other_relaxed_structures": [{"binding": "No atom of it is within bonding distance of the surface. It donates 1 hydrogen bond.", "energy_from_the_same_zero_eV": -0.36}], "structure": {"about": "In Å, from the slab's nearest atom, with z along the outward normal.", "cell_ang": [[12.048, 0.0, 0.0], [-0.184, 12.041, 0.0], [0.0, 0.0, 28.0]], "adsorbate": ["Br 2.38 -0.12 1.94", "H 1.18 -0.17 1.06"], "nearest_atoms_of_the_slab": ["O 0.00 0.00 0.00", "H 0.17 0.96 -0.20", "H 3.58 -1.50 0.39", "H 1.85 2.17 -0.15", "Si 0.03 -0.96 -1.31", "O 1.40 -1.85 -1.31", "O 0.96 2.32 -0.52", "O 3.88 -2.06 -0.35", "H 4.46 2.11 0.09", "O 3.70 2.55 -0.29", "O -1.13 -2.06 -1.20", "Si 2.96 -2.13 -1.65"]}}, "orbital_levels_from_the_vacuum_eV": {"about": "A thin slab's edges differ from a thick crystal's, and may be those of either face. An empty level within 1.2 eV of the vacuum is left out.", "r²SCAN+rVV10": {"clean_slab_over_the_whole_zone": {"highest_filled": -8.15, "lowest_empty": -1.94}, "free_adsorbate": {"highest_filled": -7.74}, "with_the_adsorbate_on_the_mesh": {"highest_filled": -7.86, "lowest_empty": -2.16, "shares_of_those_on_the_adsorbate": [0.93, 0.01]}}, "HSE06": {"clean_slab_over_the_whole_zone": {"highest_filled": -9.09, "lowest_empty": -1.75}, "free_adsorbate": {"highest_filled": -8.37}, "with_the_adsorbate_on_the_mesh": {"highest_filled": -8.46, "lowest_empty": -1.95, "shares_of_those_on_the_adsorbate": [0.94, 0.01]}}}, "runs_below": "They are those on the slab with its adsorbate, and any that ran out of memory. The references' had like inputs, and are left out with their warnings. The first steps were stopped after six on purpose, which the DFT code can call a failure.", "run_times": ["search for poses with the learned potential PET-MAD-S 1.6.0 and D3 (103 atoms): 1,003 s on 16 vCPUs (AMD EPYC).", "r²SCAN+rVV10 first steps from several poses in the DFT code, 3 runs (103 atoms): 165 to 306 s each on 8 vCPUs (AMD EPYC).", "r²SCAN+rVV10 relaxation, 4 runs (103 atoms): 82 to 119 s each on 8 vCPUs (AMD EPYC).", "r²SCAN+rVV10 forces at displaced structures, for vibrations, in the DFT code (103 atoms): 316 s on 8 vCPUs (AMD EPYC).", "r²SCAN+rVV10 single point, 3 runs (103 atoms): 105 to 220 s each on 8 vCPUs (AMD EPYC).", "rev-vdW-DF2 and RPBE single points (103 atoms): 40 s on 8 vCPUs (AMD EPYC).", "HSE06 single point (103 atoms): 16 s on one H200.", "ωB97M-V single point (103 atoms): 21 s on one H200."]}